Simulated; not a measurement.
{"formula": "FeNiIr2", "space_group": "I4/mmm", "property": "band gap", "method": {"name": "HSE06, without phonons or spin–orbit coupling", "program": "dft", "known_error": "In our tests HSE06 closed several narrow gaps, of up to 0.3 eV, and an optical one of 0.75 eV. A zero can also be false where the real crystal has a lower symmetry."}, "notes": ["The remaining notes are on the crystal's structure and ground state.", "r²SCAN puts the magnetic metals Cr, Fe and Co too low in energy beside many of their compounds, so one that has been made can seem unstable, most of all where that element is among its competing phases.", "r²SCAN can give a metal moments that are too large, or that the real one lacks, and can choose the wrong order."], "caution": "The crystal's structure or ground state is in some doubt; see the notes after the results.", "values": {"band_gap_eV": 0.0}, "structure": {"cell": {"a": 3.832, "c": 7.005}, "sites": [["Fe", "2a", 0, 0, 0], ["Ni", "2b", 0, 0, 0.5], ["Ir", "4d", 0, 0.5, 0.25]], "relaxed_in": "r²SCAN", "starting_structure": "a calculated one from the Alexandria database"}, "ground_state": {"method": "r²SCAN", "program": "dft", "energy_above_hull_meV_per_atom": 32, "band_gap_eV": 0.0, "band_gap_with_spin_orbit_eV": 0.0, "magnetic_order": "antiferromagnetic"}, "notes_on_the_results": {"notes": ["The remaining notes are on the crystal's structure and ground state.", "A non-collinear magnetic order, of which none was calculated, is likely to be lower."]}, "run_times": {"this_property": ["HSE06 single point with band energies (8 atoms, 180 k-points, bands at 10 k-points, spin-polarised): 2.3 min on 16 vCPUs (Intel Xeon).", "HSE06 single point (8 atoms, 180 k-points, spin-polarised): 37 s on 16 vCPUs (Intel Xeon).", "Together these used 46 vCPU-minutes."]}}